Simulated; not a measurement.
{"formula": "YZrSb2", "space_group": "R-3m", "property": "Bader charges", "method": {"name": "r²SCAN+rVV10, with Bader's analysis of the density", "program": "our DFT code", "known_error": "In our tests on over 100 crystals, our DFT code's and VASP's mean charges of an element differed by 0.01 e in the median, and by about 0.3 e at most, in perchlorates, where our DFT code's match a calculation with all the electrons."}, "notes": ["A Bader charge is not an oxidation state: in a salt it's usually smaller, and in an alloy it also counts how the atoms share the space.", "Our own script averages the atoms' charges, and gives any maximum of the density on a bond between two like atoms of a non-metal or metalloid to those atoms.", "Electrons between the atoms, as in an electride, count as an atom's unless the density has a maximum there.", "The values leave out spin–orbit coupling."], "values": {"mean_charges_e": {"Y": 1.68, "Zr": 1.54, "Sb": -1.61}, "mean_basin_volumes_Å3": {"Y": 16.6, "Zr": 16.5, "Sb": 37.1}}, "structure": {"cell": {"a": 4.216, "c": 20.924}, "sites": [["Y", "3a", 0, 0, 0], ["Zr", "3b", 0, 0, 0.5], ["Sb", "6c", 0, 0, 0.2455]], "relaxed_in": "r²SCAN+rVV10", "starting_structure": "a calculated one from the Alexandria database"}, "ground_state": {"method": "r²SCAN+rVV10", "program": "our DFT code", "energy_above_hull_meV_per_atom": 65, "magnetic_order": "none"}, "run_times": {"this_property": ["Our DFT code, r²SCAN+rVV10 single point with Bader charges (4 atoms, 2,048 k-points): 33 s on 4 vCPUs (Intel Xeon)."]}}